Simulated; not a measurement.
{"formula": "MgIn2Bi2", "space_group": "Cm", "property": "relaxed structure and formation energy", "method": {"name": "r²SCAN+rVV10", "program": "dft"}, "notes": ["The hull is built from a list of measured and predicted phases of these elements, in the same method. Most of those were relaxed by a learned potential and then loosely by DFT, which in a few left the potential's cell as it was.", "Without spin–orbit coupling, which lowers free atoms of Tl, Pb, Bi and Po, the cohesive energy is too high.", "The states at the Fermi level are averaged over about 0.1 eV.", "A label such as In1 counts that element's sites, in the structure's order.", "The formation energy is relative to hcp Mg, fcc In and rhombohedral Bi.", "Our list of phases has no other structure of this formula, so none was compared."], "caution": "Some of these results are doubtful; see the notes after them.", "structure": {"cell": {"a": 8.807, "b": 4.669, "c": 8.296, "beta": 117.19}, "sites": [["Mg", "2a", 0, 0, 0], ["In", "2a", 0.0601, 0, 0.4376], ["In", "2a", 0.4781, 0, 0.6401], ["Bi", "2a", 0.2625, 0, 0.8664], ["Bi", "2a", 0.6736, 0, 0.2781]], "relaxed_in": "r²SCAN+rVV10", "before_relaxation": {"source": "a calculated one from the Alexandria database", "space_group": "Cm", "cell": {"a": 8.765, "b": 4.895, "c": 7.82, "beta": 112.94}, "sites": [["Mg", "2a", 0, 0, 0], ["In", "2a", 0.1286, 0, 0.4389], ["In", "2a", 0.5275, 0, 0.6348], ["Bi", "2a", 0.2876, 0, 0.8802], ["Bi", "2a", 0.7378, 0, 0.2577]]}}, "values": {"formation_energy_eV_per_atom": -0.038, "energy_above_hull_meV_per_atom": 86, "cohesive_energy_eV_per_atom": 2.48, "band_gap_eV": 0.0, "states_at_fermi_level_per_eV_per_atom": 0.24, "unenhanced_sommerfeld_coefficient_mJ_per_K2_per_mol_of_atoms": 0.56, "density_g_per_cm3": 7.35, "volume_Å3_per_atom": 30.34, "magnetic_order": "none", "formation_energy_with_spin_orbit_eV_per_atom": -0.031, "band_gap_with_spin_orbit_eV": 0.0, "states_at_fermi_level_with_spin_orbit_per_eV_per_atom": 0.26, "dimensions_of_bonding": 3, "is_polar": true, "nearest_neighbours_Å": {"Mg–Bi": 2.99, "In–Bi": 3.04, "In–In": 3.15}, "neighbours": {"Mg": "5 Bi (3 at 2.99 and 2 at 3.14 Å) and 3 In (1 at 3.42 and 2 at 3.72 Å)", "In1": "4 Bi (1 at 3.04, 2 at 3.07 and 1 at 3.17 Å), 3 In (2 at 3.15 and 1 at 3.27 Å) and 1 Mg at 3.42 Å", "In2": "3 In (2 at 3.15 and 1 at 3.27 Å), 5 Bi (1 at 3.22, 2 at 3.31 and 2 at 3.78 Å) and 2 Mg at 3.72 Å", "Bi1": "3 Mg at 2.99 Å and 4 In (1 at 3.17, 1 at 3.22 and 2 at 3.31 Å)", "Bi2": "5 In (1 at 3.04, 2 at 3.07 and 2 at 3.78 Å), 2 Mg at 3.14 Å and 1 Bi at 3.67 Å"}, "lowest_mixture_of_other_formulas": [{"formula": "InBi", "space_group": "F-43m", "share_of_atoms": 0.533, "formation_energy_eV_per_atom": -0.04, "structure_is_from": "the Materials Project"}, {"formula": "Mg3Bi2", "space_group": "P-3m1", "share_of_atoms": 0.333, "formation_energy_eV_per_atom": -0.31, "structure_is_from": "the Materials Project"}, {"formula": "In", "share_of_atoms": 0.133}], "energy_above_that_mixture_meV_per_atom": 86}, "notes_on_the_results": {"notes": ["DFT reaches this structure both by itself and after a learned potential has taken the relaxation's first steps. No distortion of lower symmetry was looked for, except any that an order of spins or orbitals brings, so the crystal may be unstable against one.", "The values with spin–orbit coupling rest on a further run, with no atom moved. All the others leave it out. The coupling's change in the states at the Fermi level is only rough, above all near a band's edge, since its tetrahedra aren't corrected for the bands' curvature.", "The crystal's relaxation moved far from the starting structure.", "The InBi in the mixture lies 13 meV per atom below a measured form, which is in space group P4/nmm (COD 9008957).", "No moments survive from a start with parallel spins.", "Its electrons could fill whole bands, but these overlap the next by at least 1.08 eV."], "on_the_method": {"known_error": "On compounds with a large volume per atom in our tests, it missed measured formation enthalpies by 0.06 eV per atom and volumes by 1.7% on average. Its competing phases and elements may have used any of our builds. Put on one zero, their energies agreed within 0.13 meV per atom in nine of ten, but about one magnetic run in fifty ended in another state."}}, "run_times": {"relaxation_and_ground_state": ["The learned potential PET-MAD, first guess at the structure, which DFT may not use (5 atoms): 13 s on 4 vCPUs (AMD EPYC).", "r²SCAN+rVV10 single point, 4 runs (5 atoms): from 12 s (64 k-points, spin-polarised) to 21 s (240 k-points, spin-polarised, light settings) on 4 vCPUs (AMD EPYC), summing to 58 s.", "r²SCAN+rVV10 single point (5 atoms, 576 k-points): 9 s on 16 vCPUs (AMD EPYC).", "r²SCAN+rVV10 relaxation, 2 runs (5 atoms, 7 steps): 23 s (256 k-points) and 25 s (576 k-points) on 16 vCPUs.", "r²SCAN+rVV10 relaxation (5 atoms, 98 k-points, 6 steps): 16 s on 4 vCPUs (AMD EPYC).", "r²SCAN+rVV10 single point with band energies (5 atoms, 288 k-points, bands at 414 k-points): 12 s on 16 vCPUs (AMD EPYC).", "r²SCAN+rVV10 single point with density of states (5 atoms, 120 k-points, 960-point k-mesh for the density of states): 11 s on 16 vCPUs (AMD EPYC).", "r²SCAN+rVV10+SOC single point with density of states (5 atoms, 120 k-points, 960-point k-mesh for the density of states): 25 s on 16 vCPUs (AMD EPYC).", "Together these used 34 vCPU-minutes."]}}